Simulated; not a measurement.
{"formula": "V2MoTe6", "space_group": "C2/m", "property": "magnetic moments under pressure", "method": {"name": "r²SCAN+rVV10, from cells of slightly less and more volume with the shape and atoms relaxed, at 0 K", "program": "dft", "known_error": "In our tests of r²SCAN on three strongly magnetic metals, the net moment's fall with pressure was within 12% of the measured one in two of them, but three times too small in YFe₂, and in 29 crystals whose d ln m/d ln V was 1 or more, another meta-GGA found no magnetic order in half, and typically differed by a factor of two in the rest."}, "notes": ["Its molecules, chains or layers are only weakly bound to one another, so the modulus, and any slope per GPa, is rough.", "The values leave out spin–orbit coupling.", "The remaining notes are on the crystal's structure and ground state.", "r²SCAN+rVV10 can give a metal moments that are too large, or that the real one lacks, and can choose the wrong order."], "caution": "The crystal's structure or ground state is in some doubt; see the notes after the results.", "values": {"log_moment_slope_with_log_volume": 1.7, "hydrostatic_bulk_modulus_GPa": 29.0}, "structure": {"cell": {"a": 17.423, "b": 3.571, "c": 8.149, "beta": 113.23}, "sites": [["V", "4i", 0.3482, 0, 0.6988], ["Mo", "2a", 0, 0, 0], ["Te", "4i", 0.1687, 0, 0.0764], ["Te", "4i", 0.1729, 0, 0.5685], ["Te", "4i", 0.495, 0, 0.2528]], "relaxed_in": "r²SCAN+rVV10", "starting_structure": "a calculated one from the Alexandria database"}, "ground_state": {"method": "r²SCAN+rVV10", "program": "dft", "energy_above_hull_meV_per_atom": 122, "magnetic_order": "antiferromagnetic"}, "notes_on_the_results": {"notes": ["With 2% less and more volume (steps of 0.02 in ln V), and the shape and atoms relaxed, in the same magnetic order, the pressure changes by +0.63 and −0.53 GPa, which is a bulk modulus of 29.0 GPa. Each 1% of volume changes a by 0.48%, b by 0.19% and c by 0.51%, and the angles too.", "The integral of the spin density's size, which is 0.42 μB per atom, changes by −3.74% when squeezed and by +3.04% when stretched, so d ln m/d ln V is 1.70.", "The remaining notes are on the crystal's structure and ground state.", "Against the structure on which the magnetic orders were first compared, the lowest one's relaxation shifts atoms by up to 0.11 Å.", "The ground state's bands, in r²SCAN+rVV10, touch or overlap only slightly, and that functional can close a real gap."]}, "run_times": {"this_property": ["r²SCAN+rVV10 relaxation in a fixed cell, 9 runs (9 atoms, 405 k-points, spin-polarised): from 46 s (3 steps) to 4.4 min (4 steps) on 16 vCPUs, summing to 15 min."]}}